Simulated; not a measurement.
{"formula": "VRhP", "space_group": "Pnma", "property": "relaxed structure and formation energy", "method": {"name": "r²SCAN", "program": "dft", "known_error": "On compounds other than oxides and halides in our tests, it missed measured formation enthalpies by 0.06 eV per atom and volumes by 1.6% on average. Its competing phases and elements may have used any of our builds. Put on one zero, their energies agreed within 0.13 meV per atom in nine of ten, but about one magnetic run in fifty ended in another state."}, "notes": ["A learned potential took the relaxation's first steps, and DFT finished it. No distortion of lower symmetry was looked for, except any that an order of spins or orbitals brings, so the crystal may be unstable against one.", "The hull is built from a list of measured and predicted phases of these elements, in the same method. Most of those were relaxed by a learned potential and then loosely by DFT, which in a few left the potential's cell as it was.", "In our tests the cohesive energies of 22 transition metals missed by 0.4 eV per atom on average, and a compound carries its elements' errors in proportion.", "The formation energy is relative to bcc V, fcc Rh and black P (measured enthalpies usually start from red P or else from white P, which lies higher).", "Our list of phases has no other structure of this formula, so none was compared.", "r²SCAN can choose the wrong magnetic order, or give one to a crystal that really has none."], "caution": "Some of these results are doubtful; see the notes after them.", "structure": {"cell": {"a": 6.113, "b": 3.723, "c": 6.997}, "sites": [["V", "4c", 0.0283, 0.25, 0.1699], ["Rh", "4c", 0.1456, 0.25, 0.5655], ["P", "4c", 0.257, 0.25, 0.8771]], "relaxed_in": "r²SCAN", "before_relaxation": {"source": "a calculated one, made by putting other elements into a structure from the Materials Project or the Crystallography Open Database and relaxing it with the learned potential PET-OMat", "space_group": "Pnma", "cell": {"a": 5.98, "b": 3.767, "c": 7.029}, "sites": [["V", "4c", 0.0299, 0.25, 0.1709], ["Rh", "4c", 0.1447, 0.25, 0.567], ["P", "4c", 0.2486, 0.25, 0.8817]]}}, "values": {"formation_energy_eV_per_atom": -0.91, "energy_above_hull_meV_per_atom": 0, "cohesive_energy_eV_per_atom": 5.41, "band_gap_eV": 0.18, "gap_is_direct": false, "least_direct_gap_eV": 0.21, "density_g_per_cm3": 7.71, "volume_Å3_per_atom": 13.27, "magnetic_order": "antiferromagnetic", "kind_of_order_is_decided_in_this_method": true, "net_moment_μB_per_formula_unit": 0.0, "dimensions_of_bonding": 3, "is_polar": false, "nearest_neighbours_Å": {"Rh–P": 2.28, "V–P": 2.48}, "neighbours": {"V": "5 P (1 at 2.48, 2 at 2.57 and 2 at 2.70 Å), 6 Rh (2 at 2.82, 2 at 2.83 and 2 at 2.86 Å) and 4 V (2 at 3.04 and 2 at 3.26 Å)", "Rh": "4 P (1 at 2.28, 2 at 2.36 and 1 at 2.41 Å), 2 Rh at 2.73 Å and 6 V (2 at 2.82, 2 at 2.83 and 2 at 2.86 Å) [RhP₄ tetrahedron, angles 98 to 117°]", "P": "4 Rh (1 at 2.28, 2 at 2.36 and 1 at 2.41 Å) and 5 V (1 at 2.48, 2 at 2.57 and 2 at 2.70 Å)"}, "lowest_mixture_of_other_formulas": [{"formula": "V12P7", "space_group": "P-6", "share_of_atoms": 0.487, "formation_energy_eV_per_atom": -0.916, "structure_is_from": "the Materials Project"}, {"formula": "Rh2P", "space_group": "Fm-3m", "share_of_atoms": 0.462, "formation_energy_eV_per_atom": -0.844, "structure_is_from": "the Materials Project"}, {"formula": "VRh", "space_group": "Cmmm", "share_of_atoms": 0.051, "formation_energy_eV_per_atom": -0.442, "structure_is_from": "the Materials Project"}], "energy_above_that_mixture_meV_per_atom": -52}, "notes_on_the_results": {"notes": ["Through its 5 P, V shares edges with 6 V and 6 Rh, and corners with 8 V (V–P–V 136 to 139°) and 8 Rh. Through its 4 P, Rh shares edges with 6 V and 2 Rh, and corners with 8 V and 8 Rh (Rh–P–Rh 104 to 128°).", "The relaxed crystal is itself among the listed phases, one built by analogy with a form of NbRhP.", "The band gap is indirect, from a point near k = (0, 0.12, 0) to a point near k = (0.5, 0.28, 0). The least direct gap lies at a point near k = (0, 0.1, 0). Here k is in the reciprocal axes of the conventional cell.", "Calculated moments can open a gap as narrow as this crystal's in one that is really a metal, as r²SCAN's do in TaSe₂, though a real gap may also be wider."]}, "run_times": {"relaxation_and_ground_state": ["The learned potential PET-OMat, first guess at the structure, which DFT may not use (12 atoms): 12 s on 4 vCPUs (AMD EPYC).", "r²SCAN single point, 4 runs (12 atoms): from 10 s (280 k-points, light settings) to 41 s (240 k-points, spin-polarised) on 4 vCPUs, summing to 73 s.", "r²SCAN single point, 26 runs (spin-polarised): from 7 s (12 atoms, 280 k-points, light settings) to 34 s (24 atoms, 189 k-points, light settings) on 16 vCPUs, summing to 7.0 min.", "r²SCAN relaxation (12 atoms, 240 k-points, spin-polarised, 6 steps): 4 s on one H100 GPU.", "r²SCAN relaxation, 3 runs (12 atoms, spin-polarised): from 16 s (120 k-points, 6 steps) to 31 s (240 k-points, 8 steps) on 16 vCPUs (AMD EPYC), summing to 67 s.", "r²SCAN single point with band energies, 3 runs (12 atoms, 240 k-points, spin-polarised): from 11 s (bands at 7 k-points) to 42 s (bands at 161 k-points) on 16 vCPUs (AMD EPYC), summing to 69 s.", "Together these used 2.6 vCPU-hours and 4 s of an H100."]}}